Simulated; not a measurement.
{"formula": "YRh", "space_group": "Cmcm", "property": "electric field gradients and quadrupole couplings", "method": {"name": "r²SCAN", "program": "dft", "known_error": "In our tests on 74 crystals, 83 quadrupole couplings of various elements lay typically 10% from the measured ones, and within 25% four times in five, though small ones can be far off."}, "notes": ["The gradients are for atoms at rest. Vzz is the tensor's principal value of largest size."], "caution": "Some of these results are doubtful; see the notes after them.", "structure": {"cell": {"a": 3.81, "b": 10.61, "c": 4.166}, "sites": [["Y", "4c", 0, 0.1424, 0.25], ["Rh", "4c", 0, 0.416, 0.25]], "relaxed_in": "r²SCAN", "starting_structure": "a calculated one from the Alexandria database"}, "values": {"sites": {"Y": {"Vzz_1e21_V_per_m2": 1.64, "asymmetry": 0.75}, "Rh": {"Vzz_1e21_V_per_m2": 4.7, "asymmetry": 0.04, "Vzz_axis": "along a"}}}, "ground_state": {"method": "r²SCAN", "program": "dft", "energy_above_hull_meV_per_atom": 66, "magnetic_order": "none"}, "notes_on_the_results": {"notes": ["By Löwdin's projections, Rh's d orbitals hold 8.55 electrons, and dxy + dx²−y² − (dxz + dyz)/2 − dz² is −0.05, with z along the axis of Vzz. These counts move charge from anions to cations, so they compare only between sites with like neighbours, and to about 0.03 electron. A positive imbalance makes Vzz more positive, but uneven p orbitals, which aren't counted, often outweigh it.", "At Y, a coarser mesh of k-points may change the gradient by up to a quarter, or by 0.04 × 10²¹ V/m² where it is small.", "The remaining notes are on the crystal's structure and ground state.", "The crystal lies 66 meV per atom above another structure of this formula, a measured one (COD 2310893) in space group Pm-3m."]}, "run_times": {"this_property": ["r²SCAN single point with electric field gradients, 2 runs (4 atoms): 12 s (4,860 k-points) and 19 s (12,096 k-points) on 16 vCPUs (AMD EPYC).", "r²SCAN single point (4 atoms, 2,700 k-points): 27 s on 4 vCPUs (AMD EPYC).", "Together these used 10 vCPU-minutes."]}}